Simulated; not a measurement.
{"subject": "A step of wet etching: the Ge–Ge bond of Ge(GeH₃)(OH)₂–GeH₃, attacked in water by water, with 6 further water molecules", "context": "The cluster is a free molecule that stands for one site of germanium, with no lattice to hold it. The etchant is met in rinses and every aqueous bath. Clusters and etchants are crossed systematically, so this needn't be a workable etch, and one step's rate isn't a film's etch rate.", "cluster_smiles": "[OH][Ge:1]([OH])([GeH3])[GeH3:2]", "etchant_smiles": "[OH2:3]", "numbered_atoms": "1 is the centre, 2 leaves it, and 3 or an atom like it attacks. Protons on N, O, S and halogens are free to move, so the names are of the starting forms.", "total_charge": 0, "method": {"search": "A learned potential (OrbMol-v2), with a correction for the solvent that we fitted to DFT, searched at random for the complexes, intermediates and saddles, with protons passing directly or by way of the other molecules. It kept only paths on which the named etchant breaks the named bond, though a water may bind the centre too, and which leave the cluster's other bonds whole. So an attack by another of the molecules, on another bond or on a capping group may be faster. Most of that search ran on a quicker network that we taught to copy the potential, which then refined the lowest. All structures are closed shells, so no path by way of radicals, or of the solid's own electrons and holes, was searched.", "structures_and_vibrations": "B3LYP-D4 in PySCF, in a C-PCM continuum of water with SMD's radii (but at least 2 Å for metals), then converged the lowest candidates, followed each saddle downhill to both its ends by relaxations in short steps, and gave the vibrations, by differences of its forces. Its basis is def2-SVP on H to F, and def2-TZVP on heavier atoms without the main groups' f functions, with diffuse functions on N, chalcogens and halogens. Every structure, vibration and energy here is from DFT or beyond. ", "energies": "Final energies are single points by PySCF, in the def2-TZVPD basis with density fitting, in SMD's continuum of water at 25 °C, with SMD18's radii for Br and I and at least 2 Å for each metal. Elements past Kr have def2's scalar-relativistic core potentials, and there is no other relativity, no spin–orbit coupling and no counterpoise correction. The second continuum is C-PCM, with 1.2 times the van der Waals radii (1.32 Å for H, and at least 2.4 Å for metals) and no surface tensions. The values in a vacuum are on the same structures. There most ions with two or more negative charges don't bind their last electrons, which only the basis holds in. CCSD(T) is a composite estimate of its basis limit in a vacuum, with ωB97M-V's solvation energy added: Hartree–Fock in quadruple zeta, MP2's correlation extrapolated from triple and quadruple zeta (both by PySCF), and Psi4's DLPNO-CCSD(T) less its local MP2 in triple zeta, with its normal cut-offs, but for a tight one on pairs and looser ones on triples. The bases are jun-cc-pV(n+d)Z for H, B to F and Al to Cl, cc-pwCVnZ for the d block, and aug-cc-pwCVnZ less its highest diffuse shell for the heavier p block, with core potentials from Cu on. The d block's outer cores and the heavier p block's d shells are correlated, and other cores are frozen. On 14 small reactions of ours, the local approximation was 0.014 eV (0.6% of their mean size) from canonical CCSD(T) on average, and at most 0.04 eV (3%), and bound every complex a little too weakly.", "charges_and_bond_orders": "Charges, Wiberg's bond orders (both in intrinsic atomic orbitals) and frontier levels are ωB97M-V's in SMD. Atoms are numbered by their lines in that point's own structure, and angles are in degrees.", "free_energies": "A free energy adds to each method's energy the zero-point and thermal terms of a rigid rotor and harmonic oscillator, with Grimme's free-rotor entropy for soft modes, at 1 mol/L. Each state is the lowest arrangement that was found for it, with no symmetry number or entropy of conformers, so values are for one bond. Changes of conformer and of hydrogen bonds, the moves of protons away from an intermediate's centre or within the reactants' and products' complexes, and a metal's uptake of water are all taken to be fast.", "barriers_and_rates": "The barrier is the largest rise in free energy along the path, from the separate reactants, their complex, or any intermediate that is reached before that rise's top. B3LYP-D4, with estimated thermal terms, judges which minima off the path are so reached. But where such a minimum seemed deep enough to raise the barrier, and its way in lay within about 30 kJ/mol of that top, ωB97M-V at 25 °C settles it for all methods. Every method's barrier is along the path that is lowest by ωB97M-V, which needn't be its own lowest. Rates are Eyring's, with no tunnelling or recrossing. The continuum is that of pure water at 25 °C at every temperature, which is a rough stand-in for a hot or concentrated bath, and its own entropy is counted in the energy. Bringing molecules together costs a gas's entropy here, so a barrier from the separate reactants probably grows too fast with temperature, by roughly 15 kJ/mol in 100 K, and these rates give no reliable activation energy."}, "known_errors": "These calculations missed their check against measurements, in every method. On 31 measured rates of molecules in water, ωB97M-V's barriers are 13 kJ/mol (17%) off on average, which is over a hundredfold in rate. It orders 49 of 53 clearly different pairs of molecules' rates rightly, but its differences are about as far off as the measured ones are large. Against 19 etch rates of Si, Ge and their compounds, each taken as one site's barrier, it's 27 kJ/mol (30%) off, and orders only 16 of 21 clear pairs rightly, so it doesn't predict selectivities. Its 22 activation energies are 30 kJ/mol (51%) too low on average. No molecule tested an oxidation, fluoride's attack on Si, or any bond of Si or Ge but Si–O, and nothing tested HfO₂, ZrO₂, a low-k film or any III–V compound but AlN. For bonds of Ge, ωB97M-V rightly makes SiGe slower than Si in TMAH, but with a barrier 40 kJ/mol (46%) too high. That of Ge in H₂O₂ is 57 (83%) too high, which wrongly makes it slower than Si there, though it really etches far faster. In our own tests, three new searches in place of the one, with an earlier and less thorough way of following them up, moved 102 barriers by 4 kJ/mol (6%) on average, 13 of them by over 10, and by at most 26. Converging and vibrating the structures again in a triple-zeta basis on every atom moved 21 smaller cases' barriers by 1.2 kJ/mol (1.4%) on average, and by at most 4. The forces leave out the grid's response. Adding it, on a finer grid, moved 34 structures' free energies by 0.3 kJ/mol on average (0.4% of a typical barrier), and by at most 3.", "separate_reactants": {"about": "The zero of every level is the cluster alone at 1 mol/L, and the etchant together with its waters at 7.9 mol/L, which is pure water's 55.3 shared among such clusters, each in the continuum.", "cluster": {"centre": "Ge2", "centre's_charge": 0.92, "centre's_neighbours": [{"atoms": "Ge2–Ge5", "group": "GeH₃, which leaves", "length_ang": 2.448, "bond_order": 0.93, "charge": 0.25}, {"atoms": "Ge2–O1", "group": "OH", "length_ang": 1.833, "bond_order": 0.74, "charge": -0.89, "hydrogen_bonds_accepted": 0, "angle_from_the_leaving_atom": 109}, {"atoms": "Ge2–O3", "group": "OH", "length_ang": 1.833, "bond_order": 0.74, "charge": -0.89, "hydrogen_bonds_accepted": 0, "angle_from_the_leaving_atom": 109}, {"atoms": "Ge2–Ge4", "group": "GeH₃", "length_ang": 2.439, "bond_order": 0.95, "charge": 0.28, "angle_from_the_leaving_atom": 123}], "highest_filled_eV": -9.224, "lowest_empty_eV": 0.907}, "etchant_with_its_waters": {"molecules": "7 H₂O", "highest_filled_eV": -11.264}}, "mechanism": "direct: no adduct of the new group was found to lie on the path", "lowest_path_found": [{"point": "the reactants' complex", "molecules": "Ge₃H₈O₂ + 7 H₂O", "free_energy_at_25_C_kJ_per_mol": {"ωB97M-V": 8.3, "PBE0-D3(BJ)": 3.5, "r²SCAN-D4": 2.4, "LC-ωPBE-D3(BJ)": 8.5, "ωB97M-V in C-PCM": 6.1}, "energy_without_thermal_terms_by_ωB97M-V_kJ_per_mol": -48.9, "centre": "Ge2", "centre's_charge": 0.9, "centre's_neighbours": [{"atoms": "Ge2–Ge5", "group": "GeH₃, which leaves", "length_ang": 2.442, "bond_order": 0.94, "charge": 0.27}, {"atoms": "Ge2–O1", "group": "OH", "length_ang": 1.829, "bond_order": 0.74, "charge": -0.85, "hydrogen_bonds_accepted": 1, "angle_from_the_leaving_atom": 104}, {"atoms": "Ge2–O3", "group": "OH", "length_ang": 1.834, "bond_order": 0.72, "charge": -0.82, "hydrogen_bonds_accepted": 2, "angle_from_the_leaving_atom": 109}, {"atoms": "Ge2–Ge4", "group": "GeH₃", "length_ang": 2.443, "bond_order": 0.94, "charge": 0.27, "angle_from_the_leaving_atom": 123}]}, {"point": "saddle 1", "what": "Between the two ends of its descents, Ge2–O12 forms, Ge2–Ge5 breaks and H33 moves from O12 to O11.", "unstable_mode_per_cm": "50i", "that_mode_mostly_changes": ["Ge2–Ge5"], "free_energy_at_25_C_kJ_per_mol": {"ωB97M-V": 129.6, "PBE0-D3(BJ)": 122.9, "r²SCAN-D4": 116.3, "LC-ωPBE-D3(BJ)": 141.8, "ωB97M-V in C-PCM": 130.8}, "energy_without_thermal_terms_by_ωB97M-V_kJ_per_mol": 74.3, "centre": "Ge2", "centre's_charge": 1.28, "centre's_neighbours": [{"atoms": "Ge2–Ge5", "group": "GeH₃, which leaves", "length_ang": 3.406, "bond_order": 0.16, "charge": -0.38}, {"atoms": "Ge2–O1", "group": "OH", "length_ang": 1.832, "bond_order": 0.68, "charge": -0.81, "hydrogen_bonds_accepted": 2, "angle_from_the_leaving_atom": 77}, {"atoms": "Ge2–O3", "group": "OH", "length_ang": 1.816, "bond_order": 0.73, "charge": -0.82, "hydrogen_bonds_accepted": 1, "angle_from_the_leaving_atom": 78}, {"atoms": "Ge2–Ge4", "group": "GeH₃", "length_ang": 2.434, "bond_order": 0.91, "charge": 0.29, "angle_from_the_leaving_atom": 80}, {"atoms": "Ge2–O12", "group": "OH", "length_ang": 1.831, "bond_order": 0.69, "charge": -0.83, "hydrogen_bonds_accepted": 1, "angle_from_the_leaving_atom": 170}], "other_changing_bonds": [{"atoms": "O11–H33", "length_ang": 1.042, "bond_order": 0.62}, {"atoms": "O12–H33", "length_ang": 1.493, "bond_order": 0.21}]}, {"point": "intermediate 1", "what": "an intermediate with the bond broken and a new group on the centre", "molecules": "Ge₂H₆O₃ + GeH₃⁻ + H₃O⁺ + 5 H₂O", "free_energy_at_25_C_kJ_per_mol": {"ωB97M-V": 126.3, "PBE0-D3(BJ)": 116.9, "r²SCAN-D4": 109.0, "LC-ωPBE-D3(BJ)": 138.0, "ωB97M-V in C-PCM": 132.1}, "energy_without_thermal_terms_by_ωB97M-V_kJ_per_mol": 68.8, "centre": "Ge2", "centre's_charge": 1.33, "centre's_neighbours": [{"atoms": "Ge2–Ge5", "group": "GeH₃, which leaves", "length_ang": 4.179, "bond_order": 0, "charge": -0.39}, {"atoms": "Ge2–O1", "group": "OH", "length_ang": 1.82, "bond_order": 0.71, "charge": -0.83, "hydrogen_bonds_accepted": 1, "angle_from_the_leaving_atom": 145}, {"atoms": "Ge2–O3", "group": "OH", "length_ang": 1.802, "bond_order": 0.76, "charge": -0.84, "hydrogen_bonds_accepted": 1, "angle_from_the_leaving_atom": 50}, {"atoms": "Ge2–Ge4", "group": "GeH₃", "length_ang": 2.434, "bond_order": 0.92, "charge": 0.29, "angle_from_the_leaving_atom": 96}, {"atoms": "Ge2–O8", "group": "OH", "length_ang": 1.808, "bond_order": 0.74, "charge": -0.86, "hydrogen_bonds_accepted": 1, "angle_from_the_leaving_atom": 76}]}, {"point": "saddle 2", "what": "Between the two ends of its descents, H32 moves from O10 to Ge5.", "unstable_mode_per_cm": "1006i", "that_mode_mostly_changes": ["O10–H32", "Ge5–H32"], "free_energy_at_25_C_kJ_per_mol": {"ωB97M-V": 116.2, "PBE0-D3(BJ)": 106.6, "r²SCAN-D4": 99.4, "LC-ωPBE-D3(BJ)": 121.5, "ωB97M-V in C-PCM": 118.9}, "energy_without_thermal_terms_by_ωB97M-V_kJ_per_mol": 76.8, "note": "By ωB97M-V, with the thermal terms, it lies under a neighbouring minimum, and so is no barrier from that side.", "centre": "Ge2", "centre's_charge": 1.32, "centre's_neighbours": [{"atoms": "Ge2–Ge5", "group": "GeH₃, which leaves", "length_ang": 5.157, "bond_order": 0, "charge": -0.14}, {"atoms": "Ge2–O1", "group": "OH", "length_ang": 1.795, "bond_order": 0.8, "charge": -0.89, "hydrogen_bonds_accepted": 0, "angle_from_the_leaving_atom": 113}, {"atoms": "Ge2–O3", "group": "OH", "length_ang": 1.806, "bond_order": 0.74, "charge": -0.86, "hydrogen_bonds_accepted": 1, "angle_from_the_leaving_atom": 57}, {"atoms": "Ge2–Ge4", "group": "GeH₃", "length_ang": 2.427, "bond_order": 0.94, "charge": 0.29, "angle_from_the_leaving_atom": 132}, {"atoms": "Ge2–O8", "group": "OH", "length_ang": 1.814, "bond_order": 0.72, "charge": -0.85, "hydrogen_bonds_accepted": 1, "angle_from_the_leaving_atom": 51}], "other_changing_bonds": [{"atoms": "Ge5–H32", "length_ang": 1.901, "bond_order": 0.49}, {"atoms": "O10–H32", "length_ang": 1.201, "bond_order": 0.43}], "other_imaginary_modes_counted_as_real_per_cm": ["7i"]}, {"point": "the products' complex", "molecules": "Ge₂H₆O₃ + GeH₄ + 6 H₂O", "free_energy_at_25_C_kJ_per_mol": {"ωB97M-V": 3.9, "PBE0-D3(BJ)": 11.9, "r²SCAN-D4": 1.1, "LC-ωPBE-D3(BJ)": 5.7, "ωB97M-V in C-PCM": 5.1}, "energy_without_thermal_terms_by_ωB97M-V_kJ_per_mol": -48.8, "centre": "Ge2", "centre's_charge": 1.33, "centre's_neighbours": [{"atoms": "Ge2–Ge5", "group": "GeH₄, which leaves", "length_ang": 4.172, "bond_order": 0, "charge": 0.39}, {"atoms": "Ge2–O1", "group": "OH", "length_ang": 1.812, "bond_order": 0.73, "charge": -0.83, "hydrogen_bonds_accepted": 1}, {"atoms": "Ge2–O3", "group": "OH", "length_ang": 1.804, "bond_order": 0.75, "charge": -0.85, "hydrogen_bonds_accepted": 1}, {"atoms": "Ge2–Ge4", "group": "GeH₃", "length_ang": 2.434, "bond_order": 0.92, "charge": 0.29}, {"atoms": "Ge2–O12", "group": "OH", "length_ang": 1.801, "bond_order": 0.76, "charge": -0.86, "hydrogen_bonds_accepted": 1}]}], "barrier": {"at_25_C_kJ_per_mol": {"ωB97M-V": 129.6, "PBE0-D3(BJ)": 122.9, "r²SCAN-D4": 116.3, "LC-ωPBE-D3(BJ)": 141.8, "ωB97M-V in C-PCM": 132.1}, "range_over_the_methods_kJ_per_mol": 25.5, "that_range_as_percent_of_ωB97M-V's_barrier": 20, "by_ωB97M-V_it_runs": "from the separate reactants to saddle 1", "its_parts_by_ωB97M-V_kJ_per_mol": {"energy_in_a_vacuum": 91.6, "the_continuum": -17.3, "zero_point_energy": 3.0, "thermal_enthalpy": -3.0, "minus_T_times_entropy": 55.3}, "the_same_rise_by_the_structures'_B3LYP-D4_kJ_per_mol": 132.5}, "rates": [{"celsius": 25, "barrier_by_ωB97M-V_kJ_per_mol": 129.6, "log10_of_the_rate_per_second_in_pure_water": {"ωB97M-V": -9.9, "PBE0-D3(BJ)": -8.7, "r²SCAN-D4": -7.6, "LC-ωPBE-D3(BJ)": -12.0, "ωB97M-V in C-PCM": -10.4}}, {"celsius": 80, "barrier_by_ωB97M-V_kJ_per_mol": 140.5, "log10_of_the_rate_per_second_in_pure_water": {"ωB97M-V": -7.9, "PBE0-D3(BJ)": -6.9, "r²SCAN-D4": -5.9, "LC-ωPBE-D3(BJ)": -9.7, "ωB97M-V in C-PCM": -8.3}}, {"celsius": 160, "barrier_by_ωB97M-V_kJ_per_mol": 156.6, "log10_of_the_rate_per_second_in_pure_water": {"ωB97M-V": -5.9, "PBE0-D3(BJ)": -5.1, "r²SCAN-D4": -4.3, "LC-ωPBE-D3(BJ)": -7.4, "ωB97M-V in C-PCM": -6.3}}], "another_path": {"mechanism": "direct: no adduct of the new group was found to lie on the path", "points": ["the reactants' complex", {"point": "saddle 3", "what": "Between the two ends of its descents, Ge2–O9 forms and Ge2–Ge5 breaks.", "unstable_mode_per_cm": "37i", "that_mode_mostly_changes": ["Ge2–Ge5"], "free_energy_at_25_C_kJ_per_mol": {"ωB97M-V": 132.7, "PBE0-D3(BJ)": 130.2, "r²SCAN-D4": 123.8, "LC-ωPBE-D3(BJ)": 146.6, "ωB97M-V in C-PCM": 137.6}, "energy_without_thermal_terms_by_ωB97M-V_kJ_per_mol": 82.7, "centre": "Ge2", "centre's_charge": 1.29, "centre's_neighbours": [{"atoms": "Ge2–Ge5", "group": "GeH₃, which leaves", "length_ang": 3.603, "bond_order": 0.09, "charge": -0.4}, {"atoms": "Ge2–O1", "group": "OH", "length_ang": 1.807, "bond_order": 0.75, "charge": -0.83, "hydrogen_bonds_accepted": 1, "angle_from_the_leaving_atom": 68}, {"atoms": "Ge2–O3", "group": "OH", "length_ang": 1.786, "bond_order": 0.8, "charge": -0.85, "hydrogen_bonds_accepted": 1, "angle_from_the_leaving_atom": 88}, {"atoms": "Ge2–Ge4", "group": "GeH₃", "length_ang": 2.436, "bond_order": 0.92, "charge": 0.32, "angle_from_the_leaving_atom": 80}, {"atoms": "Ge2–O9", "group": "OH₂", "length_ang": 1.892, "bond_order": 0.57, "charge": -0.7, "hydrogen_bonds_accepted": 0, "angle_from_the_leaving_atom": 166}]}, {"point": "intermediate 2", "what": "an intermediate with the bond broken and a new group on the centre", "molecules": "Ge₂H₇O₃⁺ + GeH₃⁻ + 6 H₂O", "free_energy_at_25_C_kJ_per_mol": {"ωB97M-V": 126.7, "PBE0-D3(BJ)": 120.9, "r²SCAN-D4": 113.2, "LC-ωPBE-D3(BJ)": 140.4, "ωB97M-V in C-PCM": 131.6}, "energy_without_thermal_terms_by_ωB97M-V_kJ_per_mol": 71.6, "centre": "Ge2", "centre's_charge": 1.32, "centre's_neighbours": [{"atoms": "Ge2–Ge5", "group": "GeH₃, which leaves", "length_ang": 4.137, "bond_order": 0, "charge": -0.4}, {"atoms": "Ge2–O1", "group": "OH", "length_ang": 1.786, "bond_order": 0.81, "charge": -0.84, "hydrogen_bonds_accepted": 1, "angle_from_the_leaving_atom": 152}, {"atoms": "Ge2–O3", "group": "OH", "length_ang": 1.787, "bond_order": 0.8, "charge": -0.83, "hydrogen_bonds_accepted": 1, "angle_from_the_leaving_atom": 51}, {"atoms": "Ge2–Ge4", "group": "GeH₃", "length_ang": 2.435, "bond_order": 0.92, "charge": 0.32, "angle_from_the_leaving_atom": 76}, {"atoms": "Ge2–O8", "group": "OH₂", "length_ang": 1.899, "bond_order": 0.56, "charge": -0.71, "hydrogen_bonds_accepted": 0, "angle_from_the_leaving_atom": 96}], "imaginary_modes_counted_as_real_per_cm": ["70i"]}, {"point": "saddle 4", "what": "Between the two ends of its descents, H25 moves from O8 to O7.", "unstable_mode_per_cm": "517i", "that_mode_mostly_changes": ["O7–H25", "O8–H25"], "free_energy_at_25_C_kJ_per_mol": {"ωB97M-V": 122.7, "PBE0-D3(BJ)": 114.7, "r²SCAN-D4": 105.8, "LC-ωPBE-D3(BJ)": 134.6, "ωB97M-V in C-PCM": 127.2}, "energy_without_thermal_terms_by_ωB97M-V_kJ_per_mol": 73.7, "note": "By ωB97M-V, with the thermal terms, it lies under a neighbouring minimum, and so is no barrier from that side.", "centre": "Ge2", "centre's_charge": 1.32, "centre's_neighbours": [{"atoms": "Ge2–Ge5", "group": "GeH₃, which leaves", "length_ang": 4.166, "bond_order": 0, "charge": -0.4}, {"atoms": "Ge2–O1", "group": "OH", "length_ang": 1.793, "bond_order": 0.79, "charge": -0.85, "hydrogen_bonds_accepted": 1, "angle_from_the_leaving_atom": 149}, {"atoms": "Ge2–O3", "group": "OH", "length_ang": 1.791, "bond_order": 0.79, "charge": -0.84, "hydrogen_bonds_accepted": 1, "angle_from_the_leaving_atom": 50}, {"atoms": "Ge2–Ge4", "group": "GeH₃", "length_ang": 2.434, "bond_order": 0.93, "charge": 0.31, "angle_from_the_leaving_atom": 75}, {"atoms": "Ge2–O8", "group": "OH₂", "length_ang": 1.87, "bond_order": 0.61, "charge": -0.75, "hydrogen_bonds_accepted": 0, "angle_from_the_leaving_atom": 98}], "other_changing_bonds": [{"atoms": "O7–H25", "length_ang": 1.249, "bond_order": 0.38}, {"atoms": "O8–H25", "length_ang": 1.173, "bond_order": 0.46}]}, "intermediate 1", "saddle 2", "the products' complex"], "barrier_at_25_C_kJ_per_mol": {"ωB97M-V": 132.7, "PBE0-D3(BJ)": 130.2, "r²SCAN-D4": 123.8, "LC-ωPBE-D3(BJ)": 146.6, "ωB97M-V in C-PCM": 137.6}}, "net_reaction": {"about": "That bond's reaction with the neutral reagent, between separate molecules in the continuum with no explicit water, each at 1 mol/L but for water, which is pure. Against eight measured equilibria, ωB97M-V's net reactions are 28 kJ/mol (109%) too favourable for the four in which HF replaces a borate's OH, and 6 (47%) off on average for the rest.", "smiles": "O + [OH][Ge]([OH])([GeH3])[GeH3] >> [GeH4] + [OH][Ge]([OH])([OH])[GeH3]", "free_energy_at_25_C_kJ_per_mol": {"ωB97M-V": -26.6, "PBE0-D3(BJ)": -15.2, "r²SCAN-D4": -27.3, "LC-ωPBE-D3(BJ)": -22.6, "CCSD(T)": -22.3, "ωB97M-V in C-PCM": -28.3}, "energy_without_thermal_terms_by_ωB97M-V_kJ_per_mol": -6.7}, "other_saddles_or_held_points": {"about": "These are the structures' own B3LYP-D4 energies, with no thermal terms, above the reactants' complex. None is on the paths above.", "list": [{"between": ["the reactants' complex", "an adduct"], "is_a_saddle": true, "energy_kJ_per_mol": 98.7, "changing_bonds_ang": ["Ge–O 2.04", "O–H 1.41", "O–H 1.19", "O–H 1.23", "O–H 1.07"]}, {"between": ["intermediate 1", "an adduct"], "is_a_saddle": true, "energy_kJ_per_mol": 135.7, "changing_bonds_ang": ["Ge–Ge 3.26"]}]}, "starts_in_the_search": 8611, "series": ["Ge–GeH₃, with OH or GeH₃ on the centre, in which what changes is the number of GeH₃ groups on the centre", "Ge(GeH₃)–GeH₃, with H or OH on the centre, in which what changes is the number of OH groups on the centre", "Ge(GeH₃)–GeH₃, with OH or F on the centre, in which what changes is the number of F groups on the centre", "M(OH)₂ with two M′H₃ groups, one of which leaves, in which what changes is the elements M and M′", "Ge(GeH₃)(OH)₂–GeH₃ with each etchant"], "structures_ang": {"the separate cluster": ["O -1.349 -1.132 1.211", "Ge -0.415 0.057 0.174", "O -1.645 1.314 -0.341", "Ge 1.050 1.229 1.732", "Ge 0.430 -1.097 -1.813", "H -1.805 -1.797 0.670", "H -2.152 1.022 -1.116", "H 0.211 1.858 2.860", "H 2.054 0.228 2.332", "H 1.812 2.332 0.977", "H 1.154 -0.086 -2.721", "H 1.410 -2.206 -1.389", "H -0.755 -1.722 -2.577"], "the reactants' complex": ["O -1.123 1.428 -0.445", "Ge -1.317 -0.201 -1.254", "O 0.056 -1.231 -0.609", "Ge -3.312 -1.337 -0.419", "Ge -0.928 0.274 -3.617", "O 1.335 2.477 -0.753", "O 1.677 2.350 2.023", "O -0.277 -3.953 -0.623", "O -0.843 1.350 2.300", "O 2.680 -0.258 1.979", "O 2.503 -0.049 -0.813", "O 0.152 -1.263 2.146", "H -1.164 1.381 0.541", "H 0.955 -0.839 -0.779", "H -4.526 -0.401 -0.560", "H -3.101 -1.696 1.063", "H -3.556 -2.620 -1.234", "H -0.964 -1.044 -4.411", "H -2.021 1.221 -4.145", "H 0.453 0.937 -3.776", "H 0.390 2.167 -0.729", "H 1.367 3.217 -1.377", "H 2.145 1.487 2.085", "H 1.637 2.529 1.058", "H -0.139 -2.975 -0.623", "H -0.550 -4.158 0.282", "H -1.396 1.825 2.937", "H 0.041 1.803 2.302", "H 1.814 -0.716 2.143", "H 3.332 -0.690 2.551", "H 2.196 0.883 -0.893", "H 2.713 -0.149 0.141", "H -0.296 -0.412 2.346", "H 0.067 -1.334 1.165"], "saddle 1": ["O 0.760 0.185 0.670", "Ge 0.424 -1.078 -0.615", "O -0.301 -2.560 0.142", "Ge 1.997 -1.252 -2.464", "Ge 3.104 -2.383 1.033", "O -0.622 1.817 -2.649", "O -1.144 3.988 1.082", "O 0.814 2.730 -0.522", "O -2.589 -2.352 1.600", "O -1.292 1.384 2.058", "O -2.860 0.011 0.605", "O -1.171 -0.419 -1.228", "H 1.573 -0.095 1.132", "H 0.400 -3.083 0.569", "H 2.478 -2.707 -2.529", "H 1.285 -0.846 -3.769", "H 3.155 -0.296 -2.148", "H 2.759 -3.922 1.302", "H 3.791 -2.136 2.454", "H 4.464 -2.668 0.250", "H -0.014 1.617 -3.377", "H -0.055 2.219 -1.939", "H -0.891 4.703 1.688", "H -1.931 4.316 0.617", "H 0.878 1.864 -0.063", "H 0.171 3.241 0.014", "H -3.230 -3.010 1.289", "H -1.756 -2.530 1.093", "H -0.484 0.981 1.656", "H -1.276 2.325 1.770", "H -2.315 0.619 1.244", "H -2.882 -0.911 1.045", "H -2.215 -0.129 -0.202", "H -1.025 0.378 -1.806"], "intermediate 1": ["O 1.948 -0.233 0.750", "Ge 1.054 0.687 -0.541", "O 0.990 -0.603 -1.799", "Ge 2.084 2.814 -1.121", "Ge -1.322 0.382 -3.967", "O -0.251 -2.795 -0.845", "O -2.393 -1.004 -0.649", "O -0.628 0.940 0.073", "O 2.020 1.285 2.982", "O 0.756 -2.364 1.488", "O -1.054 -1.554 3.099", "O -0.713 1.110 2.753", "H 2.081 0.333 1.560", "H 0.402 -0.311 -2.561", "H 1.175 3.505 -2.146", "H 3.468 2.517 -1.714", "H 2.198 3.639 0.169", "H -1.757 1.909 -4.166", "H -2.710 -0.040 -3.267", "H -1.789 -0.080 -5.425", "H 0.262 -2.074 -1.305", "H -0.094 -3.615 -1.338", "H -1.787 -1.769 -0.752", "H -2.576 -0.719 -1.565", "H -1.257 0.208 -0.173", "H -0.751 1.133 1.758", "H -1.018 -0.563 3.034", "H 2.329 2.188 2.810", "H 1.275 -1.507 1.231", "H 0.326 -2.661 0.612", "H -1.945 -1.801 2.806", "H 0.000 -2.069 2.128", "H -1.361 1.758 3.068", "H 1.036 1.351 3.017"], "saddle 2": ["O 1.968 1.829 -1.619", "Ge 0.770 0.492 -1.647", "O -0.693 1.039 -0.740", "Ge 0.096 -0.234 -3.862", "Ge -0.440 -1.269 3.046", "O -0.348 2.260 1.706", "O -2.424 -2.577 -1.123", "O 1.497 -0.887 -0.719", "O -3.041 0.021 -1.580", "O -0.190 -2.633 0.277", "O 2.840 -0.120 1.506", "O 2.285 2.528 1.045", "H -3.084 0.227 -2.526", "H -0.539 1.477 0.132", "H 1.329 -0.233 -4.776", "H -0.970 0.746 -4.373", "H -0.483 -1.648 -3.719", "H 0.964 -0.794 3.610", "H -1.001 -1.952 4.353", "H -1.203 0.115 3.166", "H -0.941 3.010 1.873", "H -0.594 1.580 2.363", "H -3.166 -2.971 -0.639", "H -2.698 -1.640 -1.310", "H -1.058 -2.593 -0.239", "H 2.000 -0.599 0.093", "H 2.274 -0.378 2.255", "H -2.208 0.454 -1.261", "H 2.139 2.146 -0.700", "H 0.450 -1.989 -0.168", "H 2.736 0.858 1.439", "H -0.366 -2.138 1.356", "H 2.740 3.307 1.400", "H 1.357 2.567 1.380"], "the products' complex": ["O -0.978 -1.005 -1.727", "Ge 0.349 -1.010 -0.493", "O 1.365 0.288 -1.228", "Ge 1.460 -3.139 -0.097", "Ge -3.060 -2.900 0.992", "O 1.722 0.112 2.813", "O 0.761 3.538 0.198", "O -1.508 2.012 0.783", "O 2.712 1.604 0.770", "O 0.322 2.515 -2.389", "O -2.225 1.489 -1.865", "O -0.311 -0.383 1.061", "H -1.573 -1.766 -1.620", "H 1.945 0.719 -0.550", "H 2.618 -2.871 0.875", "H 0.440 -4.108 0.514", "H 1.982 -3.659 -1.444", "H -4.267 -3.822 1.245", "H -3.540 -1.443 0.882", "H -2.375 -3.316 -0.322", "H -0.770 0.501 0.968", "H 2.194 -0.718 2.980", "H 1.494 2.938 0.459", "H 0.651 3.363 -0.762", "H -0.728 2.603 0.653", "H -1.866 1.886 -0.128", "H 3.670 1.746 0.799", "H 2.482 1.075 1.577", "H 0.725 1.665 -2.076", "H 0.763 2.729 -3.225", "H -1.904 0.559 -1.836", "H -1.441 1.973 -2.204", "H -2.059 -3.033 2.151", "H 0.948 -0.141 2.248"], "saddle 3": ["O -0.564 1.371 -1.201", "Ge -0.927 -0.184 -0.354", "O 0.447 -1.313 -0.522", "Ge -3.155 -1.167 -0.387", "Ge -1.466 -0.458 -3.906", "O -2.786 1.404 2.513", "O 1.490 1.594 1.946", "O 1.876 2.398 -0.639", "O -0.645 0.422 1.416", "O 3.092 -0.615 2.024", "O 2.893 -0.190 -0.743", "O 1.180 -2.542 1.835", "H -0.761 1.169 -2.152", "H 1.329 -0.864 -0.670", "H -3.094 -2.386 -1.311", "H -4.090 -0.079 -0.925", "H -3.501 -1.554 1.058", "H -1.025 -1.985 -4.072", "H -2.972 -0.694 -4.384", "H -0.932 -0.002 -5.343", "H -3.068 2.236 2.099", "H -3.503 0.777 2.323", "H 2.135 0.852 2.060", "H 1.730 2.013 1.084", "H 2.067 3.262 -1.032", "H 0.968 2.138 -0.938", "H -1.452 0.849 1.858", "H 0.253 0.943 1.655", "H 2.472 -1.389 2.063", "H 3.821 -0.811 2.632", "H 3.146 -0.331 0.195", "H 2.690 0.769 -0.798", "H 1.500 -3.437 1.647", "H 0.852 -2.196 0.970"], "intermediate 2": ["O 1.791 -0.089 0.274", "Ge 0.542 0.589 -0.808", "O 0.125 -0.719 -1.952", "Ge 0.986 2.855 -1.581", "Ge -1.416 0.817 -4.445", "O -0.681 -3.007 -0.737", "O -1.755 -1.514 1.287", "O -1.026 0.653 0.261", "O 1.422 0.729 2.859", "O 1.522 -2.684 0.934", "O 0.197 -1.710 3.206", "O -0.703 2.290 2.220", "H 1.691 0.498 1.933", "H -0.366 -0.339 -2.752", "H -0.358 3.424 -2.044", "H 1.996 2.743 -2.727", "H 1.557 3.621 -0.380", "H -2.020 0.205 -5.794", "H -0.638 2.011 -5.171", "H -2.709 1.692 -4.098", "H -0.449 -2.238 -1.317", "H -1.033 -3.700 -1.314", "H -1.483 -2.178 0.608", "H -1.129 -1.641 2.041", "H -1.344 -0.263 0.691", "H -0.957 1.343 1.018", "H 0.642 -0.830 3.260", "H 2.234 0.987 3.322", "H 1.698 -1.071 0.451", "H 0.787 -2.978 0.353", "H 0.103 -2.030 4.116", "H 1.095 -2.510 1.801", "H -0.439 3.172 1.915", "H 0.123 1.870 2.568"], "saddle 4": ["O 1.779 -0.148 0.289", "Ge 0.532 0.569 -0.781", "O 0.086 -0.736 -1.923", "Ge 1.099 2.785 -1.613", "Ge -1.288 0.793 -4.521", "O -0.863 -2.937 -0.675", "O -1.783 -1.373 1.294", "O -1.007 0.682 0.275", "O 1.442 0.680 2.869", "O 1.400 -2.746 0.961", "O 0.082 -1.674 3.207", "O -0.608 2.364 2.246", "H 1.700 0.438 1.942", "H -0.361 -0.349 -2.744", "H -0.198 3.397 -2.153", "H 2.150 2.604 -2.713", "H 1.652 3.580 -0.421", "H -1.958 0.156 -5.827", "H -0.373 1.827 -5.329", "H -2.468 1.839 -4.258", "H -0.584 -2.195 -1.272", "H -1.336 -3.582 -1.222", "H -1.555 -2.066 0.614", "H -1.167 -1.531 2.062", "H -1.393 -0.307 0.773", "H -0.915 1.380 1.003", "H 0.577 -0.820 3.262", "H 2.265 0.888 3.336", "H 1.647 -1.123 0.468", "H 0.651 -3.011 0.386", "H -0.088 -1.958 4.117", "H 0.981 -2.550 1.826", "H -0.292 3.228 1.938", "H 0.195 1.895 2.583"]}, "run_times": ["search by a learned potential (OrbMol-v2) plus a model of solvation (34 atoms): 775 s on 32 vCPUs (AMD EPYC).", "convergence of saddles, with the descents to their ends, by B3LYP-D4 in C-PCM water, in PySCF, 6 runs (34 atoms): 921 to 1,723 s each on 16 vCPUs (AMD EPYC, Intel Xeon).", "relaxation of the lowest candidates by B3LYP-D4 in C-PCM water, in PySCF, 4 runs (34 atoms): 650 to 922 s each on 16 vCPUs (AMD EPYC).", "vibrations by B3LYP-D4 in C-PCM water, in PySCF, 8 runs (34 atoms): 1,177 to 1,735 s each on 32 vCPUs (AMD EPYC).", "def2-TZVPD single points in PySCF, in four functionals in SMD water, and in ωB97M-V also in C-PCM and a vacuum, 9 runs (34 atoms): 987 to 1,463 s each on 8 vCPUs (AMD EPYC, Intel Xeon).", "search by a learned potential (OrbMol-v2) plus a model of solvation, 3 runs (11 to 21 atoms): 85 to 900 s each on 16 vCPUs (AMD EPYC, Intel Xeon).", "relaxation of the lowest candidates by B3LYP-D4 in C-PCM water, in PySCF, 5 runs (3 to 21 atoms): 17 to 264 s each on 4 vCPUs (AMD EPYC).", "vibrations by B3LYP-D4 in C-PCM water, in PySCF, 2 runs (13 to 21 atoms): 180 to 243 s each on 16 vCPUs (AMD EPYC, Intel Xeon).", "search by a learned potential (OrbMol-v2) plus a model of solvation, 2 runs (3 to 5 atoms): 10 to 15 s each on 4 vCPUs (AMD EPYC).", "vibrations by B3LYP-D4 in C-PCM water, in PySCF, 3 runs (3 to 11 atoms): 7 to 210 s each on 4 vCPUs (AMD EPYC).", "def2-TZVPD single points in PySCF, in four functionals in SMD water, and in ωB97M-V also in C-PCM and a vacuum, 5 runs (3 to 21 atoms): 18 to 243 s each on 4 vCPUs (AMD EPYC)."]}